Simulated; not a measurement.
{"formula": "Ti2NbN3", "space_group": "Immm", "property": "electric field gradients and quadrupole couplings", "method": {"name": "r²SCAN", "program": "dft", "known_error": "In our tests on 74 crystals, 83 quadrupole couplings of various elements lay typically 10% from the measured ones, and within 25% four times in five, though small ones can be far off."}, "notes": ["The gradients are for atoms at rest. Vzz is the tensor's principal value of largest size. A coupling is the size of eQVzz/h, for the isotope's tabulated quadrupole moment Q (Stone, IAEA, INDC(NDS)-0833, 2021). A site's number counts its element's sites in the structure's order."], "caution": "Some of these results are doubtful; see the notes after them.", "values": {"sites": {"Ti": {"Vzz_1e21_V_per_m2": 0.74, "asymmetry": 0.34, "isotope": "49Ti", "quadrupole_coupling_size_MHz": 4.44, "highest_NQR_line_MHz": 0.942}, "Nb": {"Vzz_1e21_V_per_m2": -3.5, "asymmetry": 0.29, "Vzz_axis": "along b (towards a neighbouring N)", "isotope": "93Nb", "quadrupole_coupling_size_MHz": 27.1, "highest_NQR_line_MHz": 4.48}, "N1": {"Vzz_1e21_V_per_m2": 0.3, "asymmetry": 0.25, "isotope": "14N", "quadrupole_coupling_size_MHz": 0.15, "highest_NQR_line_MHz": 0.122}, "N2": {"Vzz_1e21_V_per_m2": 0.17, "asymmetry": 0.01, "isotope": "14N", "quadrupole_coupling_size_MHz": 0.083, "highest_NQR_line_MHz": 0.062}}}, "structure": {"cell": {"a": 3.028, "b": 4.295, "c": 9.146}, "sites": [["Ti", "4i", 0, 0, 0.3352], ["Nb", "2a", 0, 0, 0], ["N", "2d", 0.5, 0, 0.5], ["N", "4j", 0.5, 0, 0.1752]], "relaxed_in": "r²SCAN", "starting_structure": "a calculated one from the Alexandria database"}, "ground_state": {"method": "r²SCAN", "program": "dft", "energy_above_hull_meV_per_atom": 67, "magnetic_order": "none"}, "notes_on_the_results": {"notes": ["By Löwdin's projections, Nb's d orbitals hold 3.92 electrons, and dxy + dx²−y² − (dxz + dyz)/2 − dz² is +0.01, with z along the axis of Vzz. These counts move charge from anions to cations, so they compare only between sites with like neighbours, and to about 0.03 electron. A positive imbalance makes Vzz more positive, but uneven p orbitals, which aren't counted, often outweigh it.", "At Ti, N1 and N2, a coarser mesh of k-points may change the gradient by up to a quarter, or by 0.04 × 10²¹ V/m² where it is small."]}, "run_times": {"this_property": ["r²SCAN single point with electric field gradients (6 atoms, 6,561 k-points): 6 s on 16 vCPUs (AMD EPYC).", "r²SCAN single point with electric field gradients (6 atoms, 3,000 k-points): 27 s on 4 vCPUs (Intel Xeon).", "r²SCAN single point (6 atoms, 1,536 k-points): 32 s on 4 vCPUs (Intel Xeon).", "Together these used 5.5 vCPU-minutes."]}}